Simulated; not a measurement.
{"formula": "SrAg2O4", "space_group": "I4_1/a", "property": "electronic permittivity and Born charges", "method": {"name": "HSE06 perturbation theory, with the ions held, on the structure from r²SCAN", "program": "dft", "known_error": "In our tests of HSE06 on 19 crystals without moments, the electronic permittivity was typically 2% from the measured one, and at worst 35% too low."}, "notes": ["The indices and the reflectance, at normal incidence, hold well below the gap and above the vibrations, and the polarisability is by Clausius and Mossotti's relation. A single permittivity is a mean over directions, and the single index and the reflectance follow from the mean electronic permittivity. The principal indices are listed lowest first, and the birefringence is their spread.", "Tensors have x along a and y in the plane of a and b, and a Born tensor is that of the atom at its site's listed position, with a row for each direction of the field.", "The structure's stability wasn't tested in HSE06.", "The remaining notes are on the crystal's structure and ground state.", "In our tests on oxides and fluorides of Cu or Ag that is beyond divalent, the gap in r²SCAN was typically 45 to 65% narrower than HSE06's, which may itself be too wide."], "caution": "Some of these results are doubtful; see the notes after them.", "values": {"electronic_permittivity": 6.34, "refractive_index": 2.52, "principal_refractive_indices": [2.332, 2.332, 2.855], "birefringence": 0.523, "reflectance_below_the_gap": 0.186, "electronic_polarisability_Å3_per_formula_unit": 14.7, "electronic_permittivity_tensor": [[5.44, 0, 0], [0, 5.44, 0], [0, 0, 8.15]], "born_charges_e": [{"site": "Ag", "mean": 2.32, "tensor": [[2.91, 0.78, -0.46], [0.77, 0.94, 0.98], [0.78, 0.31, 3.1]]}, {"site": "Sr", "mean": 2.62, "tensor": [[2.71, -0.08, 0], [0.08, 2.71, 0], [0, 0, 2.45]]}, {"site": "O", "mean": -1.81, "tensor": [[-1.47, 0.44, 0.74], [0.4, -1.8, -0.71], [0.66, -0.71, -2.16]]}]}, "structure": {"origin_choice": 2, "cell": {"a": 6.143, "c": 10.2}, "sites": [["Ag", "8c", 0, 0, 0], ["Sr", "4b", 0, 0.25, 0.625], ["O", "16f", 0.1436, 0.0315, 0.8248]], "relaxed_in": "r²SCAN", "starting_structure": "a calculated one from the Open Quantum Materials Database"}, "ground_state": {"method": "r²SCAN", "program": "dft", "energy_above_hull_meV_per_atom": 0, "magnetic_order": "none"}, "notes_on_the_results": {"notes": ["Where the gap without exact exchange is narrow or closed, as it is here, HSE06's electronic permittivity can be far off."]}, "run_times": {"this_property": ["HSE06 single point (14 atoms, 4×4×4 k-mesh): 21 s on 16 vCPUs (AMD EPYC).", "HSE06 DFPT permittivity and Born charges with their ground state (14 atoms, 4×4×4 k-mesh, further k-points of its own for the field's response): 55 s on 32 vCPUs (AMD EPYC).", "Together these used 35 vCPU-minutes."]}}